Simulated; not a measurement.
{"formula": "Mg3Ga3Sn", "space_group": "P6_3/m", "property": "orbital make-up of the electronic states", "method": {"name": "r²SCAN, with Löwdin's projections of the states", "program": "our DFT code", "known_error": "In our tests on 61 crystals, our DFT code and VASP agreed within 0.05 eV on a centre and 1 point on a share nine times in ten, but another choice of orbitals often changes a share by 10 to 60% of itself, and typically moves a centre by 0.1 eV, or by 0.3 for an early metal's d and 0.7 for a metal's p."}, "notes": ["Our DFT code projects the states on free atoms' orbitals, made orthogonal by Löwdin's method, and our own script averages over energy, so counts and shares are approximate.", "A shell's centre is the mean energy of the middle 80% of its filled states, over all its element's atoms, and its marks are the means around their 10% and 90% points. Its count includes its share of the bonds, so a formally empty shell has one too.", "Energies are from the Fermi level, and states are counted down to −17 eV. A shell may have gaps between its marks, so its centre is a mean and needn't be a level. Weight in a distant band can pull a mark far out, and the centre too.", "Densities of states are of both spins, and are converged to about 5%, except beside narrow peaks and in dips. Those at the Fermi level are averaged over about 0.1 eV, so beside a steep edge they take in its tail.", "The rest of the states lies in shells that aren't named, such as most elements' outer s, or in no orbital, as between the atoms. Most metals' empty p shells aren't projected on, so their neighbours' counts and shares take in part of that weight.", "These states are calculated without spin–orbit coupling, which would split Sn 5p.", "The remaining notes are on the crystal's structure and ground state.", "r²SCAN puts grey tin, the reference for Sn, about 0.1 eV per atom too far below white tin, the metal (against the real difference in Mehl et al., arXiv:2010.07168). So a metal's formation energy can be about 0.1 eV too high for each Sn atom, as our fit to measured intermetallics also finds, with a wide scatter. That changes its energy above the hull only where elemental Sn is a competing phase."], "structure": {"cell": {"a": 8.276, "c": 4.749}, "sites": [["Mg", "6h", 0.4461, 0.0877, 0.25], ["Ga", "6h", 0.0311, 0.8207, 0.25], ["Sn", "2c", "1/3", "2/3", 0.25]], "relaxed_in": "r²SCAN", "starting_structure": "a calculated one from the Alexandria database"}, "values": {"filled_shells": {"Ga 4s": {"electrons_per_atom": 1.4, "centre_eV": -5.61, "lower_mark_eV": -10.0, "upper_mark_eV": -1.2}, "Ga 4p": {"electrons_per_atom": 2.3, "centre_eV": -3.89, "lower_mark_eV": -8.6, "upper_mark_eV": -0.7}, "Sn 5s": {"electrons_per_atom": 1.7, "centre_eV": -7.4, "lower_mark_eV": -9.2, "upper_mark_eV": -2.7}, "Sn 5p": {"electrons_per_atom": 3.6, "centre_eV": -2.89, "lower_mark_eV": -5.6, "upper_mark_eV": -0.8}}, "states_at_the_fermi_level_per_eV_per_atom": 0.39, "mean_states_per_eV_per_atom_in_ranges_from_the_fermi_level": {"−1.5 to 0 eV": 0.35, "−0.3 to 0 eV": 0.37, "0 to 0.3 eV": 0.41, "0 to 1.5 eV": 0.38}, "shares_at_the_fermi_level_percent": {"Ga 4p": 46, "Sn 5p": 18, "Ga 4s": 12, "Sn 5s": 2, "the rest": 23}, "states_at_the_fermi_level_per_eV_per_atom_of_its_element": {"Ga 4s": 0.11, "Ga 4p": 0.42, "Sn 5s": 0.049, "Sn 5p": 0.48}}, "ground_state": {"method": "r²SCAN", "program": "our DFT code", "energy_above_hull_meV_per_atom": 136, "magnetic_order": "none"}, "notes_on_the_results": {"notes": ["Within 1.5 eV of the Fermi level the density of states, per eV and atom and averaged over about 0.1 eV, is highest (0.50) at the upper end of that range. Within 1.5 eV of the Fermi level it is lowest (0.30) at −0.75 eV."]}, "run_times": {"this_property": ["Our DFT code, r²SCAN single point with density of states (14 atoms, 200 k-points, 1,134-point k-mesh for the density of states): 17 s on 16 vCPUs (AMD EPYC)."]}}